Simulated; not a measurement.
{"formula": "Ag2GaAlSe4", "space_group": "I-4", "property": "shifts of the vibrations at Γ with pressure", "method": {"name": "harmonic modes at Γ, from force constants by displacements in r²SCAN+rVV10, in cells with 2% less and more volume, with the shape and atoms relaxed", "program": "The DFT code, with our own scripts for the modes and their slopes", "known_error": "In our tests on 14 insulators without moments, half of 62 measured slopes, all under 10 cm⁻¹ per GPa, were met within 0.4, and nine in ten within 1.1."}, "notes": ["A Grüneisen parameter is −d ln ν/d ln V, and a slope is that times the frequency over the bulk modulus, both at zero pressure and 0 K.", "Under 50 cm⁻¹ neither a Grüneisen parameter nor a slope counts as a value, since a small error in the forces can change them much.", "In our tests, two codes' Grüneisen parameters differed by up to 0.15 for lines above 170 cm⁻¹, and mostly by up to 0.4 for those from 90 to 150, and none under 90 was compared. For a line near 90 cm⁻¹ that pressure softens fast, they were −5.9 and −4.4.", "Polar modes are taken at their transverse frequencies.", "The remaining notes are on the crystal's structure and ground state.", "r²SCAN+rVV10 puts Cu's and Ag's filled d levels too high, so such a compound's gap is typically 0.6 to 1.1 eV too narrow, and can close."], "values": {"highest_mode_slope_cm-1_per_GPa": 7.9, "highest_mode_gruneisen_parameter": 1.37, "least_gruneisen_parameter_of_modes_from_50_cm-1": 0.1, "modes": [{"frequency_cm-1": 22, "symmetry": "E", "allowed_in": "Raman and infrared", "gruneisen_parameter": null, "slope_cm-1_per_GPa": null, "kinetic_energy_and_motion": "Ag 65%, Se 32%"}, {"frequency_cm-1": 53, "symmetry": "B", "allowed_in": "Raman and infrared", "gruneisen_parameter": 0.2, "slope_cm-1_per_GPa": 0.2, "kinetic_energy_and_motion": "Ag 73%"}, {"frequency_cm-1": 58, "symmetry": "B", "allowed_in": "Raman and infrared", "gruneisen_parameter": 0.1, "slope_cm-1_per_GPa": 0.1, "kinetic_energy_and_motion": "Ag 59%, Se 25%"}, {"frequency_cm-1": 87, "symmetry": "E", "allowed_in": "Raman and infrared", "gruneisen_parameter": 0.5, "slope_cm-1_per_GPa": 0.7, "kinetic_energy_and_motion": "Ag 39%, Se 35%, Ga 20%"}, {"frequency_cm-1": 141, "symmetry": "E", "allowed_in": "Raman and infrared", "gruneisen_parameter": 1.4, "slope_cm-1_per_GPa": 3.3, "kinetic_energy_and_motion": "Se 49%, Ag 31%"}, {"frequency_cm-1": 150, "symmetry": "B", "allowed_in": "Raman and infrared", "gruneisen_parameter": 1.5, "slope_cm-1_per_GPa": 3.6, "kinetic_energy_and_motion": "Se 68%, Ag 19%"}, {"frequency_cm-1": 154, "symmetry": "A", "allowed_in": "Raman", "gruneisen_parameter": 1.5, "slope_cm-1_per_GPa": 3.7, "kinetic_energy_and_motion": "Se 100%"}, {"frequency_cm-1": 159, "symmetry": "E", "allowed_in": "Raman and infrared", "gruneisen_parameter": 2.2, "slope_cm-1_per_GPa": 5.7, "kinetic_energy_and_motion": "Se 68%, Ag 31%"}, {"frequency_cm-1": 166, "symmetry": "B", "allowed_in": "Raman and infrared", "gruneisen_parameter": 1.1, "slope_cm-1_per_GPa": 2.9, "kinetic_energy_and_motion": "Se 75%"}, {"frequency_cm-1": 177, "symmetry": "A", "allowed_in": "Raman", "gruneisen_parameter": 1.47, "slope_cm-1_per_GPa": 4.2, "kinetic_energy_and_motion": "Se 100%"}, {"frequency_cm-1": 213, "symmetry": "A", "allowed_in": "Raman", "gruneisen_parameter": 1.19, "slope_cm-1_per_GPa": 4.1, "kinetic_energy_and_motion": "Se 100%"}, {"frequency_cm-1": 243, "symmetry": "B", "allowed_in": "Raman and infrared", "gruneisen_parameter": 1.41, "slope_cm-1_per_GPa": 5.6, "kinetic_energy_and_motion": "Ga 50%, Se 49%; stretches Ga–Se"}, {"frequency_cm-1": 245, "symmetry": "E", "allowed_in": "Raman and infrared", "gruneisen_parameter": 1.52, "slope_cm-1_per_GPa": 6.1, "kinetic_energy_and_motion": "Ga 52%, Se 47%; stretches Ga–Se"}, {"frequency_cm-1": 344, "symmetry": "B", "allowed_in": "Raman and infrared", "gruneisen_parameter": 1.21, "slope_cm-1_per_GPa": 6.8, "kinetic_energy_and_motion": "Al 81%, Se 18%; stretches Al–Se"}, {"frequency_cm-1": 355, "symmetry": "E", "allowed_in": "Raman and infrared", "gruneisen_parameter": 1.37, "slope_cm-1_per_GPa": 7.9, "kinetic_energy_and_motion": "Al 81%, Se 18%; stretches Al–Se"}], "bulk_modulus_GPa": 61, "percent_change_of_axes_for_1_percent_of_volume": {"a": 0.26, "c": 0.47}}, "structure": {"cell": {"a": 5.985, "c": 10.886}, "sites": [["Ag", "2a", 0, 0, 0], ["Ag", "2c", 0, 0.5, 0.25], ["Ga", "2b", 0, 0, 0.5], ["Al", "2d", 0, 0.5, 0.75], ["Se", "8g", 0.2163, 0.2509, 0.6259]], "relaxed_in": "r²SCAN+rVV10", "starting_structure": "a calculated one from the Open Quantum Materials Database"}, "ground_state": {"method": "r²SCAN+rVV10", "program": "dft", "energy_above_hull_meV_per_atom": 1, "magnetic_order": "none"}, "notes_on_the_results": {"notes": ["A separate calculation of its harmonic spectrum, by frozen waves, found no imaginary mode at its own wavevectors."]}, "run_times": {"this_property": ["r²SCAN+rVV10 relaxation in a fixed cell, 7 runs (8 atoms, 200 k-points): from 7 s (1 step) to 13 s (3 steps) on 16 vCPUs (AMD EPYC), summing to 67 s.", "r²SCAN+rVV10 finite-difference Γ-point phonons with their ground state, 4 runs (8 atoms): from 71 s (128 k-points) to 3.5 min (432 k-points) on 16 vCPUs (AMD EPYC), summing to 11 min.", "Together these used 3.2 vCPU-hours."]}}